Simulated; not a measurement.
{"property": "migration barrier of a dopant or an impurity", "host": "Si2N2O", "host_structure": "orthorhombic", "guest": "Ti", "defect": "interstitial Ti", "charge": 2, "unpaired_electrons": 2, "choice_of_charge": "A rough first look in r²SCAN tried the charges +4, +3 and +2. This one was taken as the lowest of those over part of the gap. It needn't be the stable one at a given Fermi level.", "definition": "The highest point of the lowest path that was found on which the guest can travel without end in at least one direction, counted from the defect's lowest form (a form is a relaxed local minimum), at a fixed charge and spin. As for diffusion in equilibrium, the path needn't pass through that form, though a guest that starts there has to get out of it first. The guest may take a host atom's site while that atom stays beside it (within 3.3 Å for the lowest form, unless the path has a lower one, and about 4.7 Å on the way, or 0.3 Å more in the larger cell). It leaves out the energy to form the defect, and any trapping at others.", "method": "Plane-wave PAW DFT in our DFT code, on the host's r²SCAN lattice, with the supercell fixed and all atoms free. Forms were relaxed from many starts and joined by climbing-image elastic bands, in r²SCAN at 420 eV, in 80 sites with one mean-value k-point. The search then went on from its low forms and hops in 240 sites with the Γ point. In all it took 101 relaxations and 59 bands in r²SCAN. r²SCAN's barrier is from single points on the deciding structures, at 520 eV with one mean-value k-point. HSE06's adds to each of those the change from r²SCAN to HSE06 in the 80-site cell, where both relaxed the forms and the bands. HSE06 had no search of its own. The number of unpaired electrons was held, and a path on which it changes could be lower. A charged cell has a uniform background, and no correction, which would nearly cancel in a barrier. There is no zero-point, thermal, spin–orbit or added dispersion term.", "known_errors": "Against measured barriers of interstitials, r²SCAN missed 13 in covalent semiconductors, mostly silicon, by 0.11 eV on average (at worst 0.75 too low); 5 of H, Li and He in TiO₂, SnO₂ and In₂O₃ by 0.42 eV on average (at worst 1.15 too low); and 10 loosely measured ones, most in nitrides, by 0.43 eV on average (at worst 1.15 too low). HSE06 did about as well. None was of a halogen or in HfO₂, ZrO₂ or Al₂O₃, and a measured barrier can include trapping or be along a harder direction. The search can miss a lower form or path. A second one, with other random starts and twice the effort, moved 3 of 97 barriers by over 0.1 eV. VASP, on the same structures, came within 0.02 eV of 18 r²SCAN barriers of closed-shell defects in hosts with a gap, on average, and 0.11 at worst.", "migration_barrier_eV": {"r2SCAN": 0.9, "HSE06": 0.87}, "r2SCAN_barrier_is_for_travel": "along [0 0 1]", "directions": {"about": "These are r²SCAN's as relaxed, and those by extent count from form A. Directions and planes are in the conventional cell, and stand for their equivalents, which together may span more dimensions than one path does. All but the lowest had a lighter search, and so are upper bounds.", "r2SCAN_barriers_by_extent_of_travel_eV": {"along [0 0 1]": 0.9}}, "path": {"about": "Structures and energies here are r²SCAN's as relaxed, before the final single points, and energies count from form A. A letter stands for all of a form's copies by symmetry, and a hop may be taken either way. Up to five of the lowest forms are listed, with those on the path. Other atoms than those named may lie well off their sites.", "forms": {"A": {"r2SCAN_energy_eV": 0.0, "is": "Ti between the sites. Nearest to the guest are 2 O at 2.17 to 2.18 Å, 2 N at 2.35 Å and 2 N at 2.65 Å."}, "B": {"r2SCAN_energy_eV": 0.11, "is": "Ti between the sites. Nearest to the guest are 3 O at 2.22 to 2.45 Å and 2 N at 2.29 Å."}, "C": {"r2SCAN_energy_eV": 4.44, "is": "Ti 0.4 Å from a site of Si, with a displaced Si atom 2.9 Å from it. Nearest to the guest are 2 N at 1.86 to 1.87 Å, 1 O at 1.99 Å and 1 N at 2.20 Å."}}, "hops": [{"hop": 1, "between": ["A", "A"], "largest_moves": "Ti by 2.7 Å", "r2SCAN_energies_along_it_eV": [0.0, 0.3, 0.9, 0.67, 0.27, 0.12, 0.14, 0.0], "is_the_highest": true, "its_moments_or_occupations_change_on_the_way": true}], "a_sequence_of_hops_that_repeats": [1], "at_the_highest_saddle": "Nearest to the guest are 2 O at 2.03 to 2.12 Å and 2 N at 2.33 to 2.52 Å."}, "r2SCAN_as_relaxed_by_sites_in_the_supercell_eV": {"80": 0.86, "240": 0.9, "80, for the larger cell's form and saddle": 0.86}, "structures": {"about": "The cells are the host's r²SCAN ones. The atoms are those within 4.5 Å of the guest, in Å from it, as r²SCAN relaxed them. The saddle needn't lie beside the lowest form.", "space_group": "Cmc2_1 (36)", "conventional_cell_ang": [[8.884, 0.0, 0.0], [0.0, 5.501, 0.0], [0.0, 0.0, 4.856]], "supercell_ang": [[8.884, 11.003, 0.0], [8.884, -11.003, 0.0], [8.884, 0.0, -14.568]], "lowest_form": ["Ti 0.00 0.00 0.00", "O 0.00 -2.13 0.41", "O 0.00 0.93 -1.97", "N 1.86 1.43 -0.17", "N -1.86 1.43 -0.17", "N 2.34 -1.21 -0.23", "N -2.35 -1.21 -0.23", "O 0.00 0.94 2.59", "Si 1.62 1.36 -1.91", "Si -1.63 1.35 -1.91", "Si 2.91 0.24 0.58", "Si -2.91 0.24 0.58", "Si 1.61 -2.56 0.59", "Si -1.61 -2.56 0.59", "O 0.00 3.32 0.29", "N 2.51 0.08 2.23", "N -2.51 0.08 2.23", "Si 1.57 3.02 0.57", "Si -1.57 3.02 0.57", "Si 1.57 1.32 2.98", "Si -1.57 1.32 2.98", "N 2.50 0.10 -2.65", "N -2.50 0.10 -2.65", "Si 2.84 -1.42 -1.90", "Si -2.84 -1.42 -1.90", "N 1.98 -2.68 2.24", "N -1.98 -2.68 2.24", "N 1.93 2.83 2.23", "N -1.94 2.83 2.23", "N 1.91 -2.66 -2.64", "N -1.92 -2.66 -2.64", "N 1.93 2.85 -2.64", "N -1.93 2.85 -2.63", "Si 2.90 -1.44 3.00", "Si -2.90 -1.44 3.00", "N 1.94 -4.03 -0.21", "N -1.94 -4.03 -0.21", "O 4.45 0.55 0.27", "O -4.45 0.55 0.27"], "highest_saddle": ["Ti 0.00 0.00 0.00", "O 0.12 -1.63 1.19", "O 0.14 1.70 -1.27", "N -2.18 -0.56 0.59", "N 2.39 -0.52 0.58", "Si -1.49 2.08 -1.08", "N -1.73 2.12 0.63", "Si -1.51 -1.94 1.44", "Si 1.77 2.09 -1.07", "Si 1.76 -1.91 1.43", "Si -2.74 -0.75 -1.07", "N -2.33 0.76 -1.80", "N 2.06 2.18 0.62", "N -1.75 -1.96 -1.78", "Si -2.72 0.92 1.41", "Si 2.98 -0.73 -1.06", "N 2.62 0.79 -1.81", "N 2.02 -1.96 -1.79", "Si 2.98 0.94 1.40", "N -1.86 -3.38 0.63", "O 0.13 1.67 3.53", "N -2.35 0.75 3.06", "Si -1.45 -3.52 -1.04", "O 0.13 -1.48 -3.72", "N 2.12 -3.35 0.62", "O 0.13 -3.83 -1.23", "Si 1.71 -3.51 -1.05", "N 2.62 0.77 3.06", "N -1.85 -2.01 3.08", "O 0.14 4.01 1.13", "Si -1.42 3.68 1.40", "Si -1.43 -1.84 -3.49", "N 2.10 -1.99 3.08", "Si 1.70 -1.83 -3.49", "Si 1.71 3.70 1.40", "N -1.82 3.56 -1.82"]}, "warnings_in_any_run_including_those_set_aside": {"cutoff_below_recommended": "The cutoff of 420 eV is below the recommended 500 eV.", "changed_orbitals": "An atom's p, d or f electrons moved to other orbitals or atoms between two SCF runs.", "changed_spin": "The magnetic moment of an atom or the cell changed by 0.6 Bohr magnetons between two SCF runs.", "lost_moment": "An atom or the cell lost its initial magnetic moment.", "neb_electronic_states": "The barrier may be based on energies from two different electronic states.", "neb_end_point": "The last end point is at least 4.570 eV higher than another geometry on the same side of the energy maximum, so the barrier from this end point is underestimated."}, "run_times": ["a first look at one charge, with several r²SCAN relaxations side by side, in our DFT code (81 atoms): 401 s on 16 vCPUs (AMD EPYC).", "a stretch of the search, which is many r²SCAN relaxations and elastic bands, in our DFT code, 3 runs (81 to 241 atoms): 5,297 to 6,835 s each on 16 vCPUs (AMD EPYC, Intel Xeon).", "r²SCAN single point, in our DFT code, 4 runs (81 atoms): 11 to 15 s each on 16 vCPUs (AMD EPYC).", "r²SCAN single point, at the higher cutoff and on the finer mesh, in our DFT code, 3 runs (241 atoms): 103 to 122 s each on 16 vCPUs (AMD EPYC).", "relaxations in r²SCAN and then in HSE06, in our DFT code, 2 runs (81 atoms): 135 to 139 s each on 16 vCPUs (AMD EPYC).", "elastic bands in r²SCAN and then in HSE06, with their ends' relaxations, in our DFT code (81 atoms): 1,124 s on 16 vCPUs (AMD EPYC).", "HSE06 single point, in our DFT code (81 atoms): 110 s on 16 vCPUs (AMD EPYC)."]}